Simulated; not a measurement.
{"material": "amorphous Ti₀.₈Sc₀.₂O₁.₆₃N₀.₁₈ on Si₃Ge", "family": "amorphous insulators on silicon, germanium and other cubic channels", "design": {"channel": "Si3Ge", "host": "Ti", "guest": "Sc", "share": 0.2, "nitrogen": 0.1}, "what": "one periodic stack of amorphous Ti₀.₈Sc₀.₂O₁.₆₃N₀.₁₈ and Si₃Ge(001), with two interfaces", "formula": "Sc9Ti35Ge24N9O86Si64", "method": "A stack is periodic, with two abrupt interfaces on Si₃Ge(001), and has no native oxide, interlayer, hydrogen or fixed charge. The insulator has just enough extra anions to take the electrons of the faces' cut bonds. The channel is an unstrained, ordered cell of eight atoms, and not a random alloy. The insulator was melted and quenched between the faces by the learned potential PET-MAD, with every mass set to 25 u, under restraints that keep the channel whole, its back bonds free of anions, the anions apart and the film unpolarised. Then r²SCAN relaxed it for up to about eight steps at one k-point, with the channel's inner planes held, and lined up the two sides by the potentials at their atoms. The insulator's edges are medians over 6 cells of the glass alone, which PET-MAD quenched and r²SCAN relaxed. They are from PBE0 with 1/ε∞ of exact exchange, in one snapshot of PET-MAD's zero-point and 300 K vibrations. The channel's edges are HSE06's at r²SCAN's lattice, with the valence edge raised as spin–orbit coupling raises r²SCAN's. The code is our DFT code, but for the channel's lattice and spin–orbit shift and the glass's ε∞, which are VASP's.", "check_against_measurements": {"summary": "This method failed its check, against internal photoemission from one group on 12 channels and photoemission from seven groups on silicon. Between channels, a change in the insulator's conduction edge over the channel's valence edge was 0.68 eV off (root mean square), where 0.5 was allowed and predicting no change gives 0.70. A change of insulator was 0.69 eV off for electrons, against 0.64, and 0.87 for holes, against 0.92. Without silica, both were about twice as far off as predicting no change. Against internal photoemission, the conduction edges of insulators other than silica lay 0.5 eV too low on silicon, on average, and 0.5 eV too high on germanium. Barriers for holes were 0.7 eV too high on average, and Al₂O₃'s and HfO₂'s on silicon 0.9 to 2.3 eV too high. Nine of the alloy channels weren't compared, SiGe among them. The channel's gap, which the barrier for electrons subtracts, is unchecked, as are the density, the permittivity and the bonds.", "properties": {}}, "caveats": ["The potential feels no long-range field, and it sets where the ions near the interface end up, and so the interface's dipole. Melting eight pairs again in r²SCAN moved their mean barriers by up to 0.7 eV, and the standard errors leave that out.", "A stack has a gap if r²SCAN gives it over 0.3 eV at its one k-point. The others are averaged in, and the mean is unsound if they are the majority.", "By our own rule, a cell is partly crystallised if its cations' strongest Bragg peak is over half a perfect crystal's. Glassy ones have 0.15 to 0.4 of it, and some lie between.", "The hybrid's gaps of these glasses can miss those of real films by about 2 eV either way. Silica's is 9.9 eV against a measured 8.9 (Afanas'ev and Stesmans, 2000)."], "against_photoemission": "This very pair wasn't compared. In the check's TiO₂ on Si, the barrier for holes is 1.13 eV above one group's measured value. Nitrogen moves the valence edge, and this design may miss by another amount.", "this_stack": {"electron_barrier_ev": 0.453, "hole_barrier_ev": 2.696, "r2scan_gap_at_one_k_point_ev": 0.518}, "mean_of_all_stacks": {"electron_barrier_ev": null, "hole_barrier_ev": null, "percent_with_a_gap": 30.0}, "partly_crystallised": false, "strongest_bragg_peak_of_the_cations": 0.215, "mean_atom_of_the_channel_faces": {"bonds_to_insulator_anions": 2.062, "bonds_to_insulator_cations": 0.062, "bonds_along_the_face": 0.0, "share_with_under_four_bonds": 0.0}, "largest_force_left_ev_angstrom": 0.122, "quench_ps": 13.8, "structure_from_learned_potential": {"lattice_angstrom": [[10.99, 0.0, 0.0], [0.0, 10.99, 0.0], [0.0, 0.0, 30.328]], "sites_fractional": [["Si", 0.9698, 0.9974, 0.4571], ["Si", 0.2806, 0.2845, 0.4623], ["Si", 0.958, 0.4516, 0.4576], ["Si", 0.2591, 0.7626, 0.4618], ["Si", 0.5509, 0.061, 0.4596], ["Si", 0.7496, 0.2555, 0.4454], ["Si", 0.4847, 0.4839, 0.4433], ["Si", 0.7828, 0.7689, 0.4535], ["Ge", 0.1221, 0.3672, 0.4137], ["Si", 0.3849, 0.1369, 0.4147], ["Ge", 0.1237, 0.8801, 0.4157], ["Si", 0.3723, 0.6379, 0.4095], ["Ge", 0.6212, 0.3721, 0.4002], ["Si", 0.8773, 0.1284, 0.4049], ["Ge", 0.6249, 0.8816, 0.4148], ["Si", 0.8819, 0.618, 0.4115], ["Si", 0.0045, 0.2502, 0.3622], ["Ge", 0.2542, 0.004, 0.3676], ["Si", 0.004, 0.75, 0.3656], ["Ge", 0.2467, 0.5024, 0.3651], ["Si", 0.494, 0.2445, 0.3603], ["Ge", 0.749, 0.9986, 0.3626], ["Si", 0.5017, 0.7561, 0.3647], ["Ge", 0.7542, 0.5065, 0.3615], ["Si", 0.1236, 0.1264, 0.3171], ["Si", 0.3764, 0.3736, 0.3171], ["Si", 0.1236, 0.6264, 0.3171], ["Si", 0.3764, 0.8736, 0.3171], ["Si", 0.6236, 0.1264, 0.3171], ["Si", 0.8764, 0.3736, 0.3171], ["Si", 0.6236, 0.6264, 0.3171], ["Si", 0.8764, 0.8736, 0.3171], ["Si", 0.9986, 0.0014, 0.2728], ["Si", 0.2514, 0.2486, 0.2728], ["Si", 0.9986, 0.5014, 0.2728], ["Si", 0.2514, 0.7486, 0.2728], ["Si", 0.4986, 0.0014, 0.2728], ["Si", 0.7514, 0.2486, 0.2728], ["Si", 0.4986, 0.5014, 0.2728], ["Si", 0.7514, 0.7486, 0.2728], ["Ge", 0.1236, 0.3736, 0.2275], ["Si", 0.3764, 0.1264, 0.2275], ["Ge", 0.1236, 0.8736, 0.2275], ["Si", 0.3764, 0.6264, 0.2275], ["Ge", 0.6236, 0.3736, 0.2275], ["Si", 0.8764, 0.1264, 0.2275], ["Ge", 0.6236, 0.8736, 0.2275], ["Si", 0.8764, 0.6264, 0.2275], ["Si", 0.9986, 0.2486, 0.1812], ["Ge", 0.2514, 0.0014, 0.1812], ["Si", 0.9986, 0.7486, 0.1812], ["Ge", 0.2514, 0.5014, 0.1812], ["Si", 0.4986, 0.2486, 0.1812], ["Ge", 0.7514, 0.0014, 0.1812], ["Si", 0.4986, 0.7486, 0.1812], ["Ge", 0.7514, 0.5014, 0.1812], ["Si", 0.1236, 0.1264, 0.1359], ["Si", 0.3764, 0.3736, 0.1359], ["Si", 0.1236, 0.6264, 0.1359], ["Si", 0.3764, 0.8736, 0.1359], ["Si", 0.6236, 0.1264, 0.1359], ["Si", 0.8764, 0.3736, 0.1359], ["Si", 0.6236, 0.6264, 0.1359], ["Si", 0.8764, 0.8736, 0.1359], ["Si", 1.0, 0.001, 0.0911], ["Si", 0.2571, 0.2496, 0.0899], ["Si", 0.9988, 0.5006, 0.0901], ["Si", 0.2466, 0.7561, 0.092], ["Si", 0.4982, 0.9986, 0.0921], ["Si", 0.7527, 0.2472, 0.0913], ["Si", 0.4952, 0.4989, 0.0918], ["Si", 0.7563, 0.7443, 0.0899], ["Ge", 0.1327, 0.3824, 0.0451], ["Si", 0.3818, 0.1195, 0.0451], ["Ge", 0.1198, 0.8737, 0.0437], ["Si", 0.3691, 0.6305, 0.0496], ["Ge", 0.6183, 0.365, 0.0479], ["Si", 0.882, 0.1295, 0.0457], ["Ge", 0.6247, 0.8756, 0.0477], ["Si", 0.8874, 0.6281, 0.0412], ["Si", 0.0179, 0.2466, 0.0026], ["Ge", 0.2248, 0.0278, 0.9973], ["Si", 0.0028, 0.7631, 0.991], ["Ge", 0.2171, 0.556, 0.9965], ["Si", 0.5157, 0.228, 0.9997], ["Ge", 0.7792, 0.973, 0.0015], ["Si", 0.5146, 0.73, 0.0078], ["Ge", 0.7227, 0.5128, 0.0025], ["N", 0.9888, 0.0745, 0.7967], ["O", 0.9914, 0.3585, 0.8633], ["Ti", 0.9058, 0.4954, 0.6884], ["O", 0.0444, 0.2763, 0.5671], ["Ti", 0.5422, 0.7026, 0.7742], ["Sc", 0.7685, 0.45, 0.7976], ["O", 0.2375, 0.2449, 0.5113], ["O", 0.1139, 0.7936, 0.7786], ["O", 0.0165, 0.4782, 0.5051], ["O", 0.4738, 0.1623, 0.6847], ["Sc", 0.4997, 0.7007, 0.596], ["Ti", 0.958, 0.7389, 0.8204], ["Ti", 0.139, 0.5554, 0.6426], ["O", 0.5772, 0.1041, 0.784], ["O", 0.608, 0.6249, 0.992], ["Ti", 0.123, 0.7339, 0.9029], ["O", 0.0844, 0.6007, 0.8677], ["Ti", 0.1751, 0.1071, 0.8995], ["Ti", 0.2419, 0.6866, 0.7709], ["Ti", 0.7527, 0.5623, 0.6079], ["N", 0.558, 0.615, 0.891], ["Ti", 0.5333, 0.2211, 0.8257], ["O", 0.6222, 0.9526, 0.6633], ["Ti", 0.393, 0.9257, 0.542], ["Ti", 0.2479, 0.1815, 0.7823], ["Ti", 0.0637, 0.4753, 0.8263], ["O", 0.7817, 0.2498, 0.898], ["Ti", 0.918, 0.0334, 0.5644], ["N", 0.1192, 0.2901, 0.7865], ["O", 0.1623, 0.513, 0.5765], ["N", 0.0415, 0.6183, 0.6942], ["O", 0.7576, 0.9882, 0.5507], ["O", 0.3132, 0.0586, 0.5609], ["Ti", 0.6117, 0.163, 0.7243], ["O", 0.8387, 0.7519, 0.8707], ["O", 0.3402, 0.8634, 0.4882], ["O", 0.6134, 0.8209, 0.8289], ["O", 0.5595, 0.6532, 0.6588], ["Ti", 0.2404, 0.6519, 0.5574], ["O", 0.2128, 0.0723, 0.8398], ["O", 0.6981, 0.7464, 0.5999], ["O", 0.7733, 0.5076, 0.8671], ["O", 0.714, 0.1851, 0.6712], ["Ti", 0.9727, 0.2104, 0.7579], ["O", 0.9547, 0.3325, 0.9667], ["O", 0.6258, 0.3603, 0.8322], ["Ti", 0.4101, 0.6664, 0.9188], ["Ti", 0.1071, 0.9624, 0.8081], ["Sc", 0.3922, 0.5923, 0.681], ["O", 0.1976, 0.673, 0.4992], ["O", 0.5412, 0.8107, 0.5387], ["O", 0.9367, 0.5593, 0.8035], ["O", 0.3395, 0.9737, 0.6755], ["O", 0.8697, 0.8385, 0.0026], ["Ti", 0.9773, 0.7483, 0.6647], ["Sc", 0.9056, 0.1803, 0.8486], ["O", 0.2526, 0.0069, 0.9391], ["Ti", 0.1597, 0.4043, 0.737], ["O", 0.5028, 0.0369, 0.5109], ["Ti", 0.6857, 0.6927, 0.855], ["O", 0.2283, 0.2635, 0.9056], ["N", 0.767, 0.4249, 0.6487], ["O", 0.2777, 0.2665, 0.7255], ["O", 0.0991, 0.0521, 0.5881], ["Sc", 0.6262, 0.4605, 0.7001], ["O", 0.01, 0.0894, 0.896], ["O", 0.5731, 0.5214, 0.4853], ["O", 0.2915, 0.7396, 0.7146], ["O", 0.3125, 0.6404, 0.6241], ["O", 0.2796, 0.2515, 0.6191], ["Ti", 0.6246, 0.4569, 0.8911], ["O", 0.2355, 0.8251, 0.5668], ["O", 0.218, 0.0136, 0.7566], ["O", 0.8311, 0.6514, 0.658], ["O", 0.376, 0.2471, 0.8108], ["O", 0.5062, 0.5767, 0.7369], ["O", 0.9986, 0.3727, 0.7198], ["O", 0.2424, 0.4656, 0.683], ["O", 0.2877, 0.7428, 0.8922], ["O", 0.6264, 0.812, 0.741], ["Ti", 0.4879, 0.0108, 0.6392], ["O", 0.477, 0.3636, 0.8948], ["O", 0.4406, 0.8795, 0.6049], ["Ti", 0.0147, 0.4339, 0.5638], ["O", 0.0094, 0.8307, 0.9404], ["O", 0.9556, 0.8803, 0.582], ["O", 0.8448, 0.3555, 0.4677], ["N", 0.1873, 0.5249, 0.7803], ["O", 0.8621, 0.8305, 0.7893], ["O", 0.4983, 0.3082, 0.5433], ["O", 0.8793, 0.116, 0.6201], ["Sc", 0.8805, 0.4003, 0.9139], ["O", 0.6009, 0.5315, 0.5795], ["Ti", 0.7008, 0.8294, 0.5475], ["O", 0.7855, 0.5054, 0.7318], ["O", 0.1143, 0.1468, 0.9827], ["Ti", 0.3612, 0.2877, 0.6705], ["O", 0.8775, 0.8818, 0.4599], ["O", 0.3225, 0.53, 0.9446], ["O", 0.8607, 0.513, 0.5704], ["Ti", 0.2331, 0.9049, 0.707], ["N", 0.1149, 0.6596, 0.9673], ["O", 0.98, 0.053, 0.5069], ["Sc", 0.7141, 0.9464, 0.7912], ["O", 0.7818, 0.0354, 0.8569], ["O", 0.5434, 0.1065, 0.5952], ["O", 0.0709, 0.7059, 0.6157], ["O", 0.6628, 0.609, 0.8027], ["O", 0.7487, 0.0515, 0.7355], ["O", 0.4019, 0.3049, 0.9782], ["O", 0.8534, 0.2801, 0.7918], ["Ti", 0.1154, 0.8908, 0.6018], ["Ti", 0.6863, 0.1185, 0.9097], ["Ti", 0.5968, 0.1762, 0.5431], ["Ti", 0.346, 0.3623, 0.9272], ["O", 0.7692, 0.9904, 0.9419], ["O", 0.5523, 0.1277, 0.875], ["O", 0.4449, 0.7734, 0.9625], ["O", 0.38, 0.3985, 0.4695], ["O", 0.1055, 0.8869, 0.666], ["O", 0.729, 0.2566, 0.569], ["O", 0.6191, 0.3159, 0.741], ["O", 0.0129, 0.4498, 0.6341], ["O", 0.7161, 0.4508, 0.9464], ["O", 0.7583, 0.7288, 0.5045], ["Ti", 0.2043, 0.1857, 0.5688], ["O", 0.4671, 0.4132, 0.6674], ["O", 0.9647, 0.1213, 0.7047], ["O", 0.394, 0.5982, 0.5462], ["N", 0.0544, 0.8512, 0.857], ["O", 0.6063, 0.1647, 0.9643], ["O", 0.8581, 0.8787, 0.6798], ["Sc", 0.6878, 0.7877, 0.6763], ["Ti", 0.8374, 0.0476, 0.6815], ["Ti", 0.5057, 0.4716, 0.5362], ["O", 0.3841, 0.7238, 0.7975], ["Ti", 0.7831, 0.2611, 0.6239], ["Sc", 0.905, 0.9231, 0.8952], ["N", 0.6563, 0.1692, 0.4782]]}, "structure_after_r2scan": {"lattice_angstrom": [[10.99, 0.0, 0.0], [0.0, 10.99, 0.0], [0.0, 0.0, 30.328]], "sites_fractional": [["Si", 0.9664, 0.9958, 0.4557], ["Si", 0.2791, 0.2833, 0.461], ["Si", 0.9549, 0.453, 0.4567], ["Si", 0.2518, 0.7639, 0.4604], ["Si", 0.5485, 0.0561, 0.4576], ["Si", 0.7495, 0.256, 0.4422], ["Si", 0.481, 0.4865, 0.4438], ["Si", 0.7789, 0.7696, 0.4526], ["Ge", 0.1202, 0.3686, 0.4139], ["Si", 0.3843, 0.1371, 0.4145], ["Ge", 0.1201, 0.8812, 0.4143], ["Si", 0.3704, 0.6404, 0.41], ["Ge", 0.6172, 0.3755, 0.4002], ["Si", 0.8779, 0.1282, 0.4037], ["Ge", 0.6224, 0.8798, 0.4142], ["Si", 0.8791, 0.6187, 0.4117], ["Si", 0.0053, 0.2504, 0.3616], ["Ge", 0.2545, 0.0046, 0.3667], ["Si", 0.0013, 0.7489, 0.3649], ["Ge", 0.2469, 0.5024, 0.3651], ["Si", 0.4937, 0.245, 0.3599], ["Ge", 0.7485, 0.998, 0.362], ["Si", 0.5003, 0.755, 0.364], ["Ge", 0.7537, 0.5066, 0.361], ["Si", 0.1236, 0.1264, 0.3171], ["Si", 0.3764, 0.3736, 0.3171], ["Si", 0.1236, 0.6264, 0.3171], ["Si", 0.3764, 0.8736, 0.3171], ["Si", 0.6236, 0.1264, 0.3171], ["Si", 0.8764, 0.3736, 0.3171], ["Si", 0.6236, 0.6264, 0.3171], ["Si", 0.8764, 0.8736, 0.3171], ["Si", 0.9986, 0.0014, 0.2728], ["Si", 0.2514, 0.2486, 0.2728], ["Si", 0.9986, 0.5014, 0.2728], ["Si", 0.2514, 0.7486, 0.2728], ["Si", 0.4986, 0.0014, 0.2728], ["Si", 0.7514, 0.2486, 0.2728], ["Si", 0.4986, 0.5014, 0.2728], ["Si", 0.7514, 0.7486, 0.2728], ["Ge", 0.1236, 0.3736, 0.2275], ["Si", 0.3764, 0.1264, 0.2275], ["Ge", 0.1236, 0.8736, 0.2275], ["Si", 0.3764, 0.6264, 0.2275], ["Ge", 0.6236, 0.3736, 0.2275], ["Si", 0.8764, 0.1264, 0.2275], ["Ge", 0.6236, 0.8736, 0.2275], ["Si", 0.8764, 0.6264, 0.2275], ["Si", 0.9986, 0.2486, 0.1812], ["Ge", 0.2514, 0.0014, 0.1812], ["Si", 0.9986, 0.7486, 0.1812], ["Ge", 0.2514, 0.5014, 0.1812], ["Si", 0.4986, 0.2486, 0.1812], ["Ge", 0.7514, 0.0014, 0.1812], ["Si", 0.4986, 0.7486, 0.1812], ["Ge", 0.7514, 0.5014, 0.1812], ["Si", 0.1236, 0.1264, 0.1359], ["Si", 0.3764, 0.3736, 0.1359], ["Si", 0.1236, 0.6264, 0.1359], ["Si", 0.3764, 0.8736, 0.1359], ["Si", 0.6236, 0.1264, 0.1359], ["Si", 0.8764, 0.3736, 0.1359], ["Si", 0.6236, 0.6264, 0.1359], ["Si", 0.8764, 0.8736, 0.1359], ["Si", 0.0004, 0.0004, 0.0908], ["Si", 0.2573, 0.25, 0.0897], ["Si", 0.999, 0.4999, 0.0898], ["Si", 0.2475, 0.7552, 0.0915], ["Si", 0.4992, 0.9968, 0.092], ["Si", 0.7527, 0.2461, 0.0908], ["Si", 0.4957, 0.4968, 0.0914], ["Si", 0.7556, 0.7441, 0.0893], ["Ge", 0.1319, 0.3799, 0.0441], ["Si", 0.3809, 0.1168, 0.0453], ["Ge", 0.1194, 0.8721, 0.0429], ["Si", 0.3704, 0.629, 0.0488], ["Ge", 0.6174, 0.3625, 0.0463], ["Si", 0.8815, 0.127, 0.0446], ["Ge", 0.6232, 0.8743, 0.046], ["Si", 0.8863, 0.6253, 0.0405], ["Si", 0.0193, 0.2415, 0.0015], ["Ge", 0.2258, 0.0255, 0.9974], ["Si", 0.0016, 0.7601, 0.9911], ["Ge", 0.2179, 0.5533, 0.9969], ["Si", 0.5098, 0.2259, 0.9991], ["Ge", 0.7791, 0.97, 0.0005], ["Si", 0.5159, 0.7263, 0.0061], ["Ge", 0.7218, 0.5101, 0.0018], ["N", 0.9915, 0.0625, 0.7961], ["O", 0.9821, 0.3521, 0.8605], ["Ti", 0.8962, 0.4764, 0.6857], ["O", 0.0408, 0.2687, 0.5645], ["Ti", 0.5489, 0.6816, 0.7715], ["Sc", 0.7754, 0.4368, 0.8001], ["O", 0.2374, 0.242, 0.5101], ["O", 0.1161, 0.7789, 0.7819], ["O", 0.0086, 0.4758, 0.5055], ["O", 0.4625, 0.1607, 0.6815], ["Sc", 0.4823, 0.7009, 0.5931], ["Ti", 0.9567, 0.7291, 0.8213], ["Ti", 0.1305, 0.5478, 0.6418], ["O", 0.5664, 0.0629, 0.7808], ["O", 0.611, 0.6242, 0.9889], ["Ti", 0.1242, 0.7256, 0.9047], ["O", 0.0852, 0.5919, 0.868], ["Ti", 0.1738, 0.1005, 0.9], ["Ti", 0.2423, 0.6737, 0.7717], ["Ti", 0.7367, 0.5456, 0.6077], ["N", 0.5548, 0.6044, 0.8891], ["Ti", 0.5395, 0.2154, 0.8135], ["O", 0.6023, 0.9652, 0.6723], ["Ti", 0.389, 0.9283, 0.5392], ["Ti", 0.245, 0.1665, 0.7818], ["Ti", 0.0644, 0.4695, 0.827], ["O", 0.7785, 0.2422, 0.8961], ["Ti", 0.908, 0.0352, 0.5629], ["N", 0.116, 0.2749, 0.7857], ["O", 0.1458, 0.5074, 0.5756], ["N", 0.0268, 0.6068, 0.692], ["O", 0.7468, 0.9863, 0.5481], ["O", 0.3139, 0.0596, 0.5612], ["Ti", 0.6036, 0.118, 0.7238], ["O", 0.8372, 0.7427, 0.8713], ["O", 0.3269, 0.8711, 0.4863], ["O", 0.6136, 0.8034, 0.8275], ["O", 0.526, 0.6827, 0.6565], ["Ti", 0.2245, 0.6465, 0.5563], ["O", 0.2128, 0.062, 0.8396], ["O", 0.6839, 0.7447, 0.598], ["O", 0.7708, 0.5014, 0.8672], ["O", 0.7188, 0.1829, 0.6814], ["Ti", 0.9691, 0.195, 0.7576], ["O", 0.9577, 0.3247, 0.9641], ["O", 0.6226, 0.3572, 0.8308], ["Ti", 0.4088, 0.6593, 0.9178], ["Ti", 0.1082, 0.9493, 0.8097], ["Sc", 0.3893, 0.5832, 0.6805], ["O", 0.1876, 0.677, 0.4981], ["O", 0.525, 0.796, 0.5343], ["O", 0.9375, 0.5512, 0.8029], ["O", 0.3354, 0.9619, 0.6704], ["O", 0.8634, 0.8321, 0.9972], ["Ti", 0.9617, 0.7358, 0.6617], ["Sc", 0.9038, 0.1681, 0.8485], ["O", 0.2541, 0.0017, 0.9389], ["Ti", 0.1546, 0.3888, 0.7365], ["O", 0.5083, 0.0318, 0.5103], ["Ti", 0.6867, 0.6771, 0.8544], ["O", 0.2235, 0.259, 0.903], ["N", 0.7411, 0.4026, 0.6445], ["O", 0.2697, 0.2541, 0.7242], ["O", 0.0945, 0.0499, 0.5885], ["Sc", 0.62, 0.408, 0.7043], ["O", 0.009, 0.0805, 0.8954], ["O", 0.5651, 0.5239, 0.4869], ["O", 0.2845, 0.729, 0.7147], ["O", 0.293, 0.6287, 0.6248], ["O", 0.2741, 0.2514, 0.6169], ["Ti", 0.6198, 0.4462, 0.8906], ["O", 0.2376, 0.8201, 0.5697], ["O", 0.2187, 0.9979, 0.7551], ["O", 0.8136, 0.6344, 0.6572], ["O", 0.3779, 0.2347, 0.8071], ["O", 0.5191, 0.5559, 0.7322], ["O", 0.9957, 0.3603, 0.718], ["O", 0.2334, 0.4526, 0.6822], ["O", 0.2866, 0.735, 0.8904], ["O", 0.626, 0.7945, 0.7387], ["Ti", 0.4859, 0.0247, 0.6381], ["O", 0.4723, 0.3587, 0.8964], ["O", 0.4609, 0.8999, 0.5996], ["Ti", 0.9995, 0.4254, 0.5635], ["O", 0.0159, 0.8295, 0.9405], ["O", 0.9503, 0.882, 0.5793], ["O", 0.8416, 0.3563, 0.4653], ["N", 0.1851, 0.5121, 0.7791], ["O", 0.8631, 0.8166, 0.7884], ["O", 0.5152, 0.301, 0.5395], ["O", 0.8527, 0.1049, 0.621], ["Sc", 0.8765, 0.3926, 0.9136], ["O", 0.58, 0.5318, 0.5808], ["Ti", 0.6838, 0.826, 0.5459], ["O", 0.7787, 0.4659, 0.7309], ["O", 0.1156, 0.1428, 0.9804], ["Ti", 0.3484, 0.2869, 0.6694], ["O", 0.8745, 0.8808, 0.4594], ["O", 0.3188, 0.525, 0.9435], ["O", 0.8449, 0.5064, 0.569], ["Ti", 0.2314, 0.8946, 0.7043], ["N", 0.1145, 0.6554, 0.9669], ["O", 0.9751, 0.0508, 0.5061], ["Sc", 0.7146, 0.9328, 0.7948], ["O", 0.7825, 0.0224, 0.8551], ["O", 0.5868, 0.1384, 0.6038], ["O", 0.0552, 0.6988, 0.6134], ["O", 0.671, 0.5953, 0.8005], ["O", 0.7543, 0.0316, 0.7378], ["O", 0.3926, 0.301, 0.9787], ["O", 0.8477, 0.2621, 0.7911], ["Ti", 0.1083, 0.8886, 0.6014], ["Ti", 0.6764, 0.1163, 0.9078], ["Ti", 0.6199, 0.1706, 0.5372], ["Ti", 0.3397, 0.357, 0.9273], ["O", 0.763, 0.9906, 0.9407], ["O", 0.5607, 0.1306, 0.8661], ["O", 0.4456, 0.7681, 0.9605], ["O", 0.3769, 0.3988, 0.4694], ["O", 0.099, 0.8752, 0.665], ["O", 0.7561, 0.2423, 0.5593], ["O", 0.5904, 0.2713, 0.7491], ["O", 0.9994, 0.4409, 0.6327], ["O", 0.7141, 0.4428, 0.9458], ["O", 0.7501, 0.7305, 0.5035], ["Ti", 0.1975, 0.1848, 0.5673], ["O", 0.4613, 0.407, 0.6661], ["O", 0.9723, 0.1059, 0.704], ["O", 0.3756, 0.5881, 0.5458], ["N", 0.0504, 0.8444, 0.8575], ["O", 0.5929, 0.1648, 0.9605], ["O", 0.8461, 0.871, 0.6747], ["Sc", 0.6713, 0.7867, 0.6737], ["Ti", 0.839, 0.0414, 0.6828], ["Ti", 0.4947, 0.4641, 0.5357], ["O", 0.3911, 0.6985, 0.795], ["Ti", 0.7319, 0.2307, 0.6206], ["Sc", 0.9004, 0.9145, 0.897], ["N", 0.6575, 0.1632, 0.4737]]}, "definitions": "The barrier for holes is the channel's valence edge less the insulator's, and that for electrons is the insulator's conduction edge less the channel's. By our own rule, the glass's valence edge passes over one filled level for every 20 anions, which in oxides usually puts it 0.2 to 0.7 eV under the highest, and with nitrogen can put it further. Its conduction edge passes over up to as many empty levels that are spread over fewer than ten atoms.", "notes_on_the_results": {"why_null": "Most of this design's stacks have no gap, so charge can cross their interfaces and pin the line-up. The mean barriers are left null, as are those of each stack with no gap."}, "run_times": ["r²SCAN and HSE06 on the channel's crystal in our DFT code (8 atoms): 120 s on 16 vCPUs (Intel Xeon).", "melt, quench and vibrations of the glass with PET-MAD, 6 runs (112 atoms): 1,209 to 1,561 s each on 4 vCPUs (Intel Xeon).", "r²SCAN relaxation of the glass in our DFT code, 6 runs (112 atoms): 250 to 831 s each on 16 vCPUs (AMD EPYC, Intel Xeon).", "levels of the glass in our DFT code, once with HSE06 and twice with dielectric-dependent PBE0, 6 runs (112 atoms): 545 to 1,407 s each on 16 vCPUs (AMD EPYC, Intel Xeon).", "melt and quench of the insulator on the channel with PET-MAD, 10 runs (227 atoms): 478 to 1,334 s each on 16 vCPUs (AMD EPYC, Intel Xeon).", "r²SCAN relaxation of the stack in our DFT code, 10 runs (227 atoms): 184 to 626 s each on 16 vCPUs (AMD EPYC, Intel Xeon)."]}